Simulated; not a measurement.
{"film": "amorphous In–Ga–Zn oxide (In:Ga:Zn = 5:1:3)", "defect": "two H in an oxygen vacancy", "method": "Plane-wave PAW DFT in VASP 6.6.1, with the potentials In_d, Ga_d_GW, Zn, O and H, at 450 eV, in a periodic amorphous cell of about 72 metal atoms, made self-consistent at the one k-point (¼, ¼, ¼). Each run begins with a rough one in PBEsol, which in a charged cell gives a BRMIX warning, as it starts from neutral atoms. Every run is a single point at a structure that r²SCAN relaxed in our DFT code, in a cell that a learned potential had quenched. A defect's structure is a minimum from a search about one site. It needn't be the lowest there, nor its charge the stable one. The cell has one defect for about 100 O, and a uniform background cancels any charge. Its O are matched to the perfect film's by the least movement, which also names any vacant site, and a distance from the defect is from the nearest of that site and its H. r²SCAN and LAK are meta-GGAs, and HSE06 is a screened hybrid. A shift is a core electron's binding energy, as XPS sees it, less its element's mean in the perfect cell. An initial-state shift has no hole, and is that of the depth of r²SCAN's 1s level, for the metals too. A shift with the hole comes from the cost in total energy of taking an electron from one atom's O 1s, In 3d, Ga 2p or Zn 2p shell and out of the cell, while the valence electrons relax, without spin, and the atoms and the other core electrons are held. That cost less the 1s level's depth is set against its mean over eight O, or two atoms of that metal, drawn at random from the perfect cell, and the difference is added to the initial-state shift. A defect's cell is aligned with the perfect one on the levels of the half of the atoms that lie furthest from the defect. The atoms described are any hydroxyl's O, the nearest metal to any H on metal and, where electrons are trapped, the nearby metal or pair of metals whose spheres gain most s electrons in r²SCAN. Beside an H, those must also match the metals that hold the electrons in our DFT code. If that leaves no O or no metal, the most changed one is added, which is that within 4 Å whose 1s level the defect moves most, up or down. In, Ga and Zn count as bonded to O within 2.65, 2.35 and 2.5 Å, and to H within 2.45, 2.2 and 2.25, and H to O within 1.3.", "film's_making": "The film is modelled by 6 cubic, periodic and stoichiometric cells of 168 atoms, with no surface and no hydrogen of their own. A learned potential cooled each from a melt, at 10 K/ps from 1,900 to 700 K, at no pressure. 2 more of this film's cells were dropped for beginning to crystallise. r²SCAN relaxed the cells to zero pressure, though a cube keeps a shear stress of about 1 GPa, and aged them: it put a vacancy (neutral, and +2) or a proton at each O, or a hydride beside each metal atom, relaxed, undid that and relaxed again, and kept any form that was over 0.04 eV lower with no O–O or metal–metal bond. A wider search can still find lower ones. A sputtered or ALD film isn't made so, and its structure may differ.", "known_errors": "An initial-state shift can have the wrong sign beside a defect: in our first 450 or so defects, r²SCAN's hole added 0.4 to 1.0 eV at a hydroxyl, and took 0.3 to 1.0 eV from a metal with trapped electrons, 0.2 ± 0.1 from a hydride's metal and 0.1 ± 0.2 from an O beside a vacancy. Beside a charged defect that was alone, with no free carriers, the shifts would be roughly 0.2 eV higher for each positive charge and lower for each negative one, which can be 100% of them, and that isn't added. The few drawn atoms leave the zero of the shifts with a hole unsure by about 0.04 eV, or 8% of a shift of 0.5 eV. In five defects' cells, a cutoff of 600 eV or four k-points moved r²SCAN's shifts by at most 0.01 eV, or 2% of their mean size. Between gases, such shifts were within about 5% of those of PySCF with all electrons, though each metal had only two or three gases. No larger cell was tried, and no second code has repeated a film.", "lab_check": "Against hydroxyls' measured O 1s shifts in eight crystalline hydroxides and oxyhydroxides, r²SCAN's were 14% (0.16 eV) off on average, mostly too small, which passes our bar of 25%. LAK's and HSE06's were 12% off. In amorphous InGaZnO₄, ZnGa₂O₄ and ZnAl₂O₄, seven separations of O 1s from a metal's line, less the same in that metal's own oxide, were 92% (0.23 eV) off in r²SCAN, which misses that bar, though the sources themselves scatter by 0.1 to 0.3 eV. The shifts of metal–metal bonds in GaSe and InSe had the right sign and were 33% too small, but are too few for a test. No shift at a vacancy or a hydride was checked.", "series": "XPS shifts: pairs of H in oxygen vacancies in amorphous In–Ga–Zn oxide (In:Ga:Zn = 5:1:3)", "cell": {"name": "cell 4, site 110", "atoms_with_no_defect": "In40 Ga8 Zn24 O96", "side_Å": 13.02, "film's_density_g/cm³": 6.31}, "charge": "+2", "hydrogen_is": "one H on metal and a hydroxyl", "metals_about_the_vacant_site_in_the_perfect_film": "In3Zn", "atoms_within_4_Å_of_the_defect_or_described_below,_by_their_numbers_in_this_cell,_xyz_in_Å": "the vacant site: 0.46 0.08 0.05; H 167: 0.00 0.00 0.00; H 168: 2.56 0.58 0.48; O 88: 2.62 -0.41 0.59; O 108: 2.21 2.25 0.57; In 37: -0.59 -0.91 1.53; In 8: -0.34 0.59 -1.84; In 3: 1.95 -1.75 -0.95; Zn 48: 0.78 2.16 1.77; O 93: 1.28 -0.51 -2.49; O 157: 0.56 0.52 2.84; In 5: 4.55 -1.42 0.85; O 105: 3.62 1.14 -2.11; O 166: -2.04 1.55 -1.35; O 147: 5.44 0.48 0.92; O 89: -2.10 -2.00 0.56; In 14: 2.03 -0.93 3.07; In 36: 2.62 2.90 -1.48; In 30: 3.78 3.26 1.57; O 150: 0.87 -2.31 2.06; O 79: 0.43 2.68 -1.75; O 116: -1.36 -1.28 -2.57; In 10: 5.35 0.99 -1.05; O 159: 0.44 -3.12 -0.66; O 135: -1.14 2.68 1.46; O 109: -2.35 -0.03 2.35; O 80: 4.05 1.89 3.18; O 164: 4.61 3.13 -0.41; O 130: 4.02 -1.31 3.00; In 28: -1.61 -2.95 -1.24; O 72: 3.08 -3.06 0.29; In 15: -1.31 3.43 -0.56; O 124: 5.54 -1.37 -1.17", "about_this_form": ["The film doesn't go back once this defect is undone, so its changes include a lasting rearrangement."], "atoms": [{"line": "O 1s of atom 88", "is": "a hydroxyl's O", "neighbours_(and_how_many_O_each_metal_has)": "In at 2.14 Å (5 O), In at 2.20 Å (6 O), In at 2.60 Å (5 O); H at 1.000 Å", "from_the_defect_Å": 1.0, "in_the_perfect_film": "In at 2.12 Å (6 O), In at 2.15 Å (5 O), In at 2.27 Å (6 O), In at 2.29 Å (6 O)", "moved_from_there_Å": 2.1, "initial-state_shift_in_r²SCAN_eV": 0.47, "of_which_the_change_from_the_perfect_film_eV": 1.08, "shift_with_the_hole_eV": {"r²SCAN": 0.97, "LAK": 1.1, "HSE06": 0.98}}, {"line": "In 3d of atom 37", "is": "the nearest metal to an H on metal", "neighbours": "O at 2.09, 2.10, 2.13 and 2.25 Å; H at 1.87 Å; nearest metal Ga at 2.99 Å", "from_the_defect_Å": 1.87, "in_the_perfect_film": "O at 2.06, 2.10, 2.10, 2.14 and 2.35 Å; nearest metal Ga at 2.96 Å", "moved_from_there_Å": 0.06, "initial-state_shift_in_r²SCAN_eV": 0.46, "of_which_the_change_from_the_perfect_film_eV": 0.35, "shift_with_the_hole_eV": {"r²SCAN": 0.33, "LAK": 0.32, "HSE06": 0.35}}], "other_atoms_within_4_Å": {"columns": "the atom (and its neighbours), its distance from the defect in Å, its initial-state shift in r²SCAN, and the change in that from the perfect film, in eV", "rows": ["O 108 (In2Zn, was In2Zn2) 1.71 -0.32 -0.19", "In 8 (4 O and 1 H, was 5 O) 1.96 0.59 0.34", "In 3 (5 O, was 6 O) 2.56 0.04 0.44", "Zn 48 (4 O) 2.71 0.08 0.15", "O 93 (In3Zn) 2.73 0.18 0.07", "O 157 (In2Zn2) 2.83 0.37 0.15", "In 5 (6 O) 2.84 -0.02 0.21", "O 105 (In3) 2.86 -0.06 0.46", "O 166 (In3) 2.89 -0.36 0.01", "O 147 (In2Zn) 2.92 -0.24 -0.02", "O 89 (In2Ga) 2.96 -0.08 0.03", "In 14 (5 O) 3.04 0.28 0.07", "In 36 (6 O) 3.04 0.05 0.00", "In 30 (5 O) 3.14 -0.25 -0.13", "O 150 (In2Ga) 3.15 -0.18 0.15", "O 79 (In3Zn) 3.17 0.43 0.02", "O 116 (In2Zn2) 3.17 0.36 0.03", "In 10 (5 O) 3.22 0.26 0.38", "O 159 (In3, was In3Ga) 3.22 0.04 0.07", "O 135 (In3Zn) 3.26 0.30 0.05", "O 109 (In2GaZn) 3.32 0.33 -0.07", "O 80 (In2Zn) 3.35 -0.69 -0.13", "O 164 (In3Ga) 3.39 -0.03 -0.06", "O 130 (In3Zn) 3.47 0.41 0.32", "In 28 (5 O) 3.59 0.35 -0.06", "O 72 (In2GaZn, was In3Ga) 3.68 -0.18 0.04", "In 15 (6 O) 3.71 0.22 0.04", "O 124 (In4, was In3Zn) 3.92 0.12 0.42"]}, "initial-state_shifts_in_r²SCAN_of_the_cell's_94_O_other_than_a_hydroxyl's": {"mean_change_from_the_perfect_film_of_the_18_within_4_Å_eV": 0.08, "greatest_eV": {"here": 0.9, "at_the_same_sites_in_the_perfect_film": 0.92}, "number_over_+0.8_eV": {"here": 1, "at_the_same_sites_in_the_perfect_film": 1}}, "rough_addition_to_the_shifts_beside_the_defect_if_it_were_alone,_with_no_background_or_free_carriers,_as_a_point_charge_in_the_film's_calculated_static_permittivity_eV": 0.36, "mean_seconds_for_one_hole_on_16_vCPUs,_with_the_last_two_starting_from_r²SCAN's_orbitals": {"the start in PBEsol": 245, "r²SCAN": 416, "LAK": 523, "HSE06": 2375}, "run_times": ["r²SCAN ground state, with core levels and field gradients, in VASP, 2 runs (168 to 169 atoms): 633 to 646 s each on 16 vCPUs (AMD EPYC).", "single points with a core hole in r²SCAN, then LAK, then HSE06, in VASP, 2 runs (169 atoms): 3,159 to 3,965 s each on 16 vCPUs (AMD EPYC).", "LAK ground state, with core levels and field gradients, in VASP (169 atoms): 818 s on 16 vCPUs (AMD EPYC).", "HSE06 ground state, with core levels and field gradients, in VASP (169 atoms): 3,535 s on 16 vCPUs (Intel Xeon)."]}